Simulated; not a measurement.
{"material": "amorphous Hf₆₁La₂₉Al₁₀ oxide", "family": "amorphous high-κ oxides", "design": {"base": "Hf", "second": "Al", "second_percent": 10, "third": "La", "third_percent": 29, "fourth": null, "fourth_percent": 0, "nitrogen": 0}, "nominal_atomic_percent": {"Al": 3.57, "Hf": 21.75, "La": 10.34, "O": 64.35}, "method": "One cell of this glass, which learned potentials quenched from the melt and DFT then relaxed. One cell's values scatter about the glass's. Springs kept the hot anions from pairing. So fast a quench leaves more disorder than a real glass has, and the composition may really crystallise or unmix. VASP then calculated the cells in r²SCAN+rVV10 at one k-point, without spin. A cell counts as relaxed if no force is over 0.15 eV/Å. A learned potential proposes how the ions follow a strain or a field, and directions in which it slides are pinned. That can leave one cell's modulus a fifth too high. The moduli are Voigt's averages, an upper bound. Neighbours are counted within 1.32 times the cation's usual distance to its three nearest anions, and their means are over the cations. The mean bond length averages each kind of bond's median. The formation energy is from the elements' crystals and molecules, whose runs had their own cutoff and k-meshes, with no correction. The electrons' responses are plain r²SCAN's. The spectrum is of independent electrons on a finer mesh, with the empty bands raised by HSE06's shift. Tauc's line is fitted where α is 30,000 to 200,000 per cm, and no gap is given where it ends well below the cells' lowest transitions. The index is at 633 nm, from ε∞ in a finite field, with that spectrum's dispersion.", "check_against_measurements": {"summary": "Against measurements on dense films and bulk glasses of oxides and oxynitrides, this method's mean error, and its root-mean-square error in a change, were: density 1% low and 5% (45 cases); Young's modulus 18% low and 21% (29 cases); index 1% high and 3% (34 cases); dielectric constant κ 3% low and 37% (76 cases); Tauc gap 13% low and 23% (31 cases, and 1 with no value). Over amorphous materials of all sorts, they were 1% high and 2% for 50 bond lengths, and 1% high and 13% for 53 coordination numbers. No formation energy or thermal conductivity was compared.", "properties": {"density": {"bar": "met", "least_change_taken_as_resolved": "12%"}, "Young's modulus": {"bar": "missed, with an error in a change of 21% (23% among films), against a bar of 11% and 64% for predicting no change", "least_change_taken_as_resolved": "26%"}, "refractive index": {"bar": "missed, with an error in a change of 4.1% among films, against a bar of 3.5% and 19% for predicting no change", "least_change_taken_as_resolved": "7%"}, "dielectric constant κ": {"bar": "missed, with an error in a change of 37% (45% among films), against a bar of 15% and 90% for predicting no change", "least_change_taken_as_resolved": "57%"}, "Tauc gap": {"bar": "missed, with an error in a change of 23%, against a bar of 9% and 39% for predicting no change", "least_change_taken_as_resolved": "26%"}, "mean bond length": {"bar": "missed, with an error in a change of 2.7% among films, against a bar of 2% and 22% for predicting no change", "least_change_taken_as_resolved": "4%"}, "mean coordination number": {"bar": "missed, with an error in a change of 13% (15% among films), against a bar of 10% and 69% for predicting no change", "least_change_taken_as_resolved": "17%"}}}, "atoms_in_the_cell": {"Al": 3, "Hf": 22, "La": 11, "O": 65}, "density_g_per_cm3": 7.988, "youngs_modulus_gpa": 118.881, "mean_coordination": 6.389, "mean_bond_length_angstrom": 2.228, "formation_energy_ev_per_atom": -3.731, "static_dielectric_constant": 22.278, "refractive_index": 2.051, "tauc_gap_ev": 5.537, "bulk_modulus_gpa": 106.98, "shear_modulus_gpa": 45.209, "electronic_dielectric_constant": 4.091, "hse06_gap_between_levels_at_gamma_ev": 5.209, "failures": [], "structure_from_the_learned_potential": {"cubic_cell_side_angstrom": 11.121, "positions_angstrom": {"Al": [[10.065, 0.438, 6.948], [4.379, 6.58, 4.902], [4.984, 1.187, 7.384]], "Hf": [[9.762, 10.774, 3.412], [1.262, 7.185, 8.053], [7.821, 9.541, 1.037], [2.482, 3.997, 9.898], [9.968, 3.297, 2.767], [0.753, 3.592, 6.595], [6.653, 3.231, 9.598], [6.934, 6.817, 7.596], [1.213, 0.773, 4.915], [1.524, 5.563, 1.509], [3.995, 9.397, 6.571], [6.548, 6.586, 10.847], [10.193, 6.374, 6.175], [8.658, 3.673, 7.1], [4.957, 3.734, 0.913], [4.175, 7.404, 1.923], [4.473, 10.679, 3.33], [7.333, 1.532, 5.233], [9.449, 7.071, 2.454], [7.277, 9.68, 6.129], [3.702, 7.81, 9.879], [6.758, 1.526, 2.188]], "La": [[1.709, 0.104, 8.943], [9.447, 0.918, 10.631], [9.765, 4.898, 10.076], [0.973, 9.165, 0.644], [5.074, 0.059, 10.644], [1.337, 8.342, 4.455], [4.374, 4.647, 7.355], [1.741, 1.821, 1.418], [9.543, 8.853, 8.83], [3.888, 2.9, 4.178], [6.997, 5.094, 4.163]], "O": [[5.625, 1.648, 8.926], [5.221, 9.737, 4.899], [10.461, 3.865, 8.092], [4.33, 1.751, 1.452], [4.587, 3.926, 9.975], [5.239, 8.241, 0.231], [10.305, 7.036, 4.274], [1.695, 2.753, 4.983], [8.33, 5.611, 6.491], [8.664, 10.441, 7.269], [7.811, 7.423, 1.121], [6.566, 2.201, 0.311], [8.9, 5.14, 2.749], [10.526, 0.064, 8.69], [5.107, 5.768, 1.021], [4.407, 2.483, 6.403], [8.016, 10.82, 4.553], [2.332, 2.039, 10.254], [5.715, 6.29, 6.074], [0.724, 8.574, 9.47], [2.718, 6.047, 9.039], [7.0, 3.426, 5.737], [8.331, 7.991, 6.599], [2.675, 7.154, 0.409], [9.605, 9.476, 0.105], [8.495, 2.745, 9.104], [5.687, 1.235, 3.926], [2.27, 3.601, 7.963], [1.021, 5.659, 6.517], [2.975, 8.463, 8.079], [2.567, 6.565, 2.936], [7.268, 10.481, 10.484], [9.87, 2.916, 0.868], [8.506, 0.325, 1.773], [6.325, 0.416, 6.557], [3.139, 9.782, 10.439], [0.253, 8.143, 6.559], [2.385, 10.321, 5.567], [7.231, 4.701, 10.934], [7.971, 7.022, 9.408], [0.599, 1.391, 6.82], [0.598, 0.294, 0.161], [8.875, 8.989, 2.824], [0.377, 9.856, 2.92], [5.888, 8.75, 7.322], [2.799, 0.775, 3.478], [10.599, 10.813, 5.307], [5.904, 3.589, 2.692], [2.952, 4.084, 1.032], [8.999, 1.798, 6.395], [8.189, 2.351, 3.448], [0.842, 4.794, 10.772], [3.877, 11.042, 7.826], [11.047, 6.906, 1.346], [3.444, 9.222, 2.467], [5.357, 6.885, 3.486], [6.8, 4.599, 8.126], [0.661, 4.121, 2.555], [5.351, 6.761, 9.13], [10.946, 1.451, 3.277], [10.436, 6.546, 8.39], [10.135, 4.208, 5.532], [3.303, 7.74, 5.565], [5.996, 10.663, 1.885], [3.865, 4.931, 5.07]]}}, "structure_relaxed_by_dft": {"cubic_cell_side_angstrom": 11.098, "positions_angstrom": {"Al": [[10.028, 0.447, 6.937], [4.388, 6.591, 4.911], [4.966, 1.168, 7.354]], "Hf": [[9.707, 10.743, 3.419], [1.279, 7.184, 8.008], [7.747, 9.505, 1.067], [2.52, 3.992, 9.861], [9.94, 3.307, 2.81], [0.769, 3.603, 6.565], [6.68, 3.208, 9.579], [6.94, 6.8, 7.597], [1.198, 0.79, 4.885], [1.528, 5.539, 1.501], [4.004, 9.381, 6.567], [6.524, 6.586, 10.842], [10.166, 6.386, 6.159], [8.644, 3.67, 7.068], [5.015, 3.769, 0.877], [4.147, 7.41, 1.939], [4.428, 10.647, 3.344], [7.279, 1.538, 5.217], [9.44, 7.07, 2.446], [7.274, 9.649, 6.117], [3.693, 7.793, 9.866], [6.715, 1.515, 2.174]], "La": [[1.694, 0.107, 8.936], [9.398, 0.912, 10.644], [9.762, 4.907, 10.066], [0.959, 9.141, 0.648], [5.038, 0.079, 10.605], [1.346, 8.317, 4.438], [4.435, 4.568, 7.296], [1.7, 1.87, 1.391], [9.52, 8.838, 8.846], [3.866, 2.902, 4.094], [6.967, 5.101, 4.161]], "O": [[5.625, 1.679, 8.867], [5.218, 9.683, 4.88], [10.444, 3.925, 8.039], [4.392, 1.773, 1.437], [4.603, 3.924, 9.917], [5.237, 8.235, 0.255], [10.311, 7.027, 4.255], [1.694, 2.761, 4.953], [8.305, 5.601, 6.422], [8.644, 10.415, 7.271], [7.806, 7.387, 1.125], [6.614, 2.155, 0.276], [8.892, 5.143, 2.762], [10.488, 0.095, 8.677], [5.083, 5.786, 1.049], [4.387, 2.433, 6.334], [7.98, 10.802, 4.559], [2.384, 2.02, 10.213], [5.717, 6.293, 6.079], [0.727, 8.58, 9.444], [2.714, 6.036, 9.022], [6.943, 3.429, 5.737], [8.345, 7.962, 6.606], [2.665, 7.123, 0.414], [9.568, 9.438, 0.145], [8.537, 2.767, 9.102], [5.64, 1.213, 3.917], [2.291, 3.6, 7.923], [1.02, 5.669, 6.484], [2.971, 8.468, 8.079], [2.555, 6.543, 2.946], [7.234, 10.423, 10.467], [9.852, 2.915, 0.901], [8.456, 0.303, 1.785], [6.294, 0.38, 6.537], [3.137, 9.763, 10.449], [0.26, 8.147, 6.531], [2.436, 10.327, 5.512], [7.095, 4.66, 10.976], [7.983, 6.949, 9.42], [0.563, 1.419, 6.788], [0.581, 0.313, 0.162], [8.787, 8.955, 2.865], [0.314, 9.779, 2.901], [5.887, 8.723, 7.318], [2.759, 0.793, 3.413], [10.574, 10.793, 5.304], [5.934, 3.573, 2.668], [2.988, 4.099, 1.014], [8.936, 1.784, 6.395], [8.169, 2.325, 3.452], [0.851, 4.724, 10.759], [3.879, 11.006, 7.848], [11.018, 6.854, 1.311], [3.361, 9.196, 2.498], [5.352, 6.934, 3.494], [6.838, 4.598, 8.116], [0.687, 4.075, 2.542], [5.352, 6.76, 9.123], [10.913, 1.438, 3.282], [10.431, 6.557, 8.365], [10.107, 4.165, 5.48], [3.292, 7.706, 5.611], [5.947, 10.61, 1.895], [3.935, 4.918, 5.018]]}}, "run_times": ["melt and quench on the learned potential PET-MAD-S 1.6 (with VASP's single points, to correct its pressure), 6 runs (98 to 101 atoms): 5,748 to 10,222 s each on 4 vCPUs (AMD EPYC).", "r²SCAN+rVV10 relaxation in VASP, 6 runs (98 to 101 atoms): 624 to 1,621 s each on 16 vCPUs (AMD EPYC, Intel Xeon).", "r²SCAN response to a field in VASP, 4 runs (101 atoms): 3,114 to 3,673 s each on 16 vCPUs (AMD EPYC).", "r²SCAN+rVV10 force constants in VASP, 4 runs (101 atoms): 984 to 1,281 s each on 16 vCPUs (AMD EPYC).", "r²SCAN+rVV10 elastic constants in VASP, 6 runs (98 to 101 atoms): 1,661 to 3,575 s each on 16 vCPUs (AMD EPYC).", "HSE06 levels in VASP, 4 runs (101 atoms): 334 to 694 s each on 16 vCPUs (AMD EPYC).", "r²SCAN optical spectrum in VASP, 4 runs (101 atoms): 943 to 1,307 s each on 16 vCPUs (AMD EPYC)."]}